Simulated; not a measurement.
{"formula": "Ba2MnScSe5", "space_group": "Cmc2_1", "property": "band gap", "method": {"name": "HSE06, without phonons or spin–orbit coupling", "program": "dft", "known_error": "In our tests HSE06 and r²SCAN disagreed on which magnets are half-metals, as on Co₂MnSi and Co₂FeSi, and we have no test of one spin's gap against measurement."}, "notes": ["HSE06 exaggerates a metal's splitting of the spins, and can make a half-metal of one that really has no such gap, or no moments.", "The calculation keeps the crystal's symmetry, so it could miss a gap that needs orbitals or charges to order, or atoms to pair.", "The remaining notes are on the crystal's structure and ground state.", "Without a U, r²SCAN+rVV10 can turn an insulating sulfide or selenide with moments into a metal, as r²SCAN did GaV₄S₈ in our tests, though most such metals had no gap in HSE06 either.", "r²SCAN+rVV10 can give a metal moments that are too large, or that the real one lacks, and can choose the wrong order."], "structure": {"cell": {"a": 4.166, "b": 18.368, "c": 13.061}, "sites": [["Ba", "4a", 0, 0.129, 0], ["Ba", "4a", 0, 0.1235, 0.3662], ["Mn", "4a", 0, 0.4414, 0.1122], ["Sc", "4a", 0, 0.2027, 0.7006], ["Se", "4a", 0, 0.0451, 0.7104], ["Se", "4a", 0, 0.2999, 0.3339], ["Se", "4a", 0, 0.312, 0.0559], ["Se", "4a", 0, 0.3434, 0.6841], ["Se", "4a", 0, 0.4994, 0.9487]], "relaxed_in": "r²SCAN+rVV10", "starting_structure": "a calculated one from the Alexandria database"}, "values": {"band_gap_eV": 0.0, "gap_of_one_spin_eV": 2.5}, "ground_state": {"method": "r²SCAN+rVV10", "program": "dft", "energy_above_hull_meV_per_atom": 48, "band_gap_eV": 0.0, "magnetic_order": "ferromagnetic"}, "notes_on_the_results": {"notes": ["It is a half-metal in HSE06: the minority spin has a gap of 2.50 eV, with the Fermi level about 0.4 eV above the gap's lower edge.", "In r²SCAN+rVV10 it is a half-metal too."]}, "run_times": {"this_property": ["HSE06 single point with band energies, 2 runs (18 atoms, 40 k-points, bands at 6 k-points, spin-polarised): 2.6 to 2.7 min each on 32 vCPUs (AMD EPYC).", "PBEsol+U single point, 2 runs (18 atoms, 10 k-points, spin-polarised): 23 to 24 s each on 4 vCPUs (AMD EPYC).", "PBEsol+U search for the lowest filling of the orbitals (18 atoms, 10 k-points, spin-polarised, light settings): 39 s on 4 vCPUs (AMD EPYC).", "Together these used 2.9 vCPU-hours."]}}